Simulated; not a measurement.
{"series": "On fluorinated rutile SnO₂(110), with 9.3 F per nm², MCl₄ hands one Cl to one Sn atom, and leaves with one of the surface's halogen atoms", "what_changes": "the central atom M", "about": "These values are gathered from the members' own records, and the series may have further members that aren't given here. A pair of members is compared in the methods that have both. The methods disagree on it if two put it in opposite orders, each by more than any stated margin, and it's otherwise too close to tell if one is within that margin. Signs are counted likewise. A percentage is null where the mean size is within the margin. Agreement between methods doesn't show that they're right.", "quantities": [{"quantity": "the barrier from the lowest earlier minimum on the surface to the saddle, in eV", "methods_and_checks": ["A model of a step in thermal atomic layer etching. Materials and reagents are varied systematically, so this pair needn't be a known or workable etch. A star marks what is bound to the surface. Each gas is the one written molecule, though some would condense or form dimers, as those of Al and Ga do strongly. Plane-wave PAW DFT on slabs in the DFT code, with no zero-point terms. A learned potential proposed the structures, r²SCAN+rVV10 converged them, and any other method is a single point on those. This sort missed our check against the temperatures at which chlorosilanes begin to exchange Cl for F on fluoride powders, which tests only an order. Over 14 cases, the path's highest point over the free reagent in r²SCAN+rVV10 put 16 of 22 like pairs (73%) in the measured order, where the mark was 75% and chance gives 50%. No other reagent or sort of surface was tested. Si(CH₃)₄, which doesn't react, lay above SiCl₄ on 5 of the 5 fluorides that have both values, where the mark was 5 of 6. No single step's measured barrier was found. RPBE has no dispersion term, so can put a state that dispersion binds, as it does a large adsorbed molecule, far too high. The methods' agreement is therefore also counted without it. A search with twice the effort and another seed led DFT to a highest saddle or a product over 0.1 eV lower in 8 of 28 repeated cases (by up to 1.19 eV), and to another sort of outcome in 3. On bare oxides alone, it found a lower one in 4 of 7. "], "members": [{"member": "Si", "note": "F* + SiCl₄ → Cl* + SiFCl₃. Si goes to a terminal F of the same Sn atom. Its own record lists a doubt.", "r²SCAN+rVV10": 1.14, "HSE06-D3(BJ)": 1.24, "rev-vdW-DF2": 1.12, "RPBE": 1.68}, {"member": "Ti", "note": "F* + TiCl₄ → Cl* + TiFCl₃. Ti goes to a terminal F of the same Sn atom. The Ti–F bond is already made at the path's start, and its forming may have a barrier. The gap all but closes on the way. Its own record lists a doubt.", "r²SCAN+rVV10": 0.43, "HSE06-D3(BJ)": 0.42, "rev-vdW-DF2": 0.37, "RPBE": 0.64}], "agreement": {"margin": 0.03, "all methods but RPBE": {"on_each_member's_sign": {"agree": 2, "disagree": 0}, "on_each_pair's_order": {"agree": 1, "disagree": 0}}, "all methods": {"on_each_member's_sign": {"agree": 2, "disagree": 0}, "on_each_pair's_order": {"agree": 1, "disagree": 0}}, "HSE06-D3(BJ) against r²SCAN+rVV10": {"on_each_member's_sign": {"agree": 2, "disagree": 0}, "on_each_pair's_order": {"agree": 1, "disagree": 0}, "mean_difference": 0.045, "mean_absolute_difference_as_percent_of_the_mean_size": 7.0, "mean_absolute_difference_in_changes_between_members_as_percent_of_their_mean_size": 15.5}, "rev-vdW-DF2 against r²SCAN+rVV10": {"on_each_member's_sign": {"agree": 2, "disagree": 0}, "on_each_pair's_order": {"agree": 1, "disagree": 0}, "mean_difference": -0.04, "mean_absolute_difference_as_percent_of_the_mean_size": 5.1, "mean_absolute_difference_in_changes_between_members_as_percent_of_their_mean_size": 5.6}, "RPBE against r²SCAN+rVV10": {"on_each_member's_sign": {"agree": 2, "disagree": 0}, "on_each_pair's_order": {"agree": 1, "disagree": 0}, "mean_difference": 0.375, "mean_absolute_difference_as_percent_of_the_mean_size": 47.8, "mean_absolute_difference_in_changes_between_members_as_percent_of_their_mean_size": 46.5}}}, {"quantity": "the saddle's energy from the gas, in eV", "methods_and_checks": ["A model of a step in thermal atomic layer etching. Materials and reagents are varied systematically, so this pair needn't be a known or workable etch. A star marks what is bound to the surface. Each gas is the one written molecule, though some would condense or form dimers, as those of Al and Ga do strongly. Plane-wave PAW DFT on slabs in the DFT code, with no zero-point terms. A learned potential proposed the structures, r²SCAN+rVV10 converged them, and any other method is a single point on those. This sort missed our check against the temperatures at which chlorosilanes begin to exchange Cl for F on fluoride powders, which tests only an order. Over 14 cases, the path's highest point over the free reagent in r²SCAN+rVV10 put 16 of 22 like pairs (73%) in the measured order, where the mark was 75% and chance gives 50%. No other reagent or sort of surface was tested. Si(CH₃)₄, which doesn't react, lay above SiCl₄ on 5 of the 5 fluorides that have both values, where the mark was 5 of 6. No single step's measured barrier was found. RPBE has no dispersion term, so can put a state that dispersion binds, as it does a large adsorbed molecule, far too high. The methods' agreement is therefore also counted without it. A search with twice the effort and another seed led DFT to a highest saddle or a product over 0.1 eV lower in 8 of 28 repeated cases (by up to 1.19 eV), and to another sort of outcome in 3. On bare oxides alone, it found a lower one in 4 of 7. "], "members": [{"member": "Si", "note": "F* + SiCl₄ → Cl* + SiFCl₃. Si goes to a terminal F of the same Sn atom. Its own record lists a doubt.", "r²SCAN+rVV10": 0.69, "HSE06-D3(BJ)": 0.72, "rev-vdW-DF2": 0.77, "RPBE": 1.97}, {"member": "Ti", "note": "F* + TiCl₄ → Cl* + TiFCl₃. Ti goes to a terminal F of the same Sn atom. The Ti–F bond is already made at the path's start, and its forming may have a barrier. The gap all but closes on the way. Its own record lists a doubt.", "r²SCAN+rVV10": -0.12, "HSE06-D3(BJ)": -0.14, "rev-vdW-DF2": 0.06, "RPBE": 1.19}], "agreement": {"margin": 0.03, "all methods but RPBE": {"on_each_member's_sign": {"agree": 1, "disagree": 1}, "on_each_pair's_order": {"agree": 1, "disagree": 0}}, "all methods": {"on_each_member's_sign": {"agree": 1, "disagree": 1}, "on_each_pair's_order": {"agree": 1, "disagree": 0}}, "HSE06-D3(BJ) against r²SCAN+rVV10": {"on_each_member's_sign": {"agree": 2, "disagree": 0}, "on_each_pair's_order": {"agree": 1, "disagree": 0}, "mean_difference": 0.005, "mean_absolute_difference_as_percent_of_the_mean_size": 6.2, "mean_absolute_difference_in_changes_between_members_as_percent_of_their_mean_size": 6.2}, "rev-vdW-DF2 against r²SCAN+rVV10": {"on_each_member's_sign": {"agree": 1, "disagree": 1}, "on_each_pair's_order": {"agree": 1, "disagree": 0}, "mean_difference": 0.13, "mean_absolute_difference_as_percent_of_the_mean_size": 32.1, "mean_absolute_difference_in_changes_between_members_as_percent_of_their_mean_size": 12.3}, "RPBE against r²SCAN+rVV10": {"on_each_member's_sign": {"agree": 1, "disagree": 1}, "on_each_pair's_order": {"agree": 1, "disagree": 0}, "mean_difference": 1.29, "mean_absolute_difference_as_percent_of_the_mean_size": 319.8, "mean_absolute_difference_in_changes_between_members_as_percent_of_their_mean_size": 3.7}}}, {"quantity": "the reaction energy, in eV", "methods_and_checks": ["A model of a step in thermal atomic layer etching. Materials and reagents are varied systematically, so this pair needn't be a known or workable etch. A star marks what is bound to the surface. Each gas is the one written molecule, though some would condense or form dimers, as those of Al and Ga do strongly. Plane-wave PAW DFT on slabs in the DFT code, with no zero-point terms. A learned potential proposed the structures, r²SCAN+rVV10 converged them, and any other method is a single point on those. This sort missed our check against the temperatures at which chlorosilanes begin to exchange Cl for F on fluoride powders, which tests only an order. Over 14 cases, the path's highest point over the free reagent in r²SCAN+rVV10 put 16 of 22 like pairs (73%) in the measured order, where the mark was 75% and chance gives 50%. No other reagent or sort of surface was tested. Si(CH₃)₄, which doesn't react, lay above SiCl₄ on 5 of the 5 fluorides that have both values, where the mark was 5 of 6. No single step's measured barrier was found. RPBE has no dispersion term, so can put a state that dispersion binds, as it does a large adsorbed molecule, far too high. The methods' agreement is therefore also counted without it. A search with twice the effort and another seed led DFT to a highest saddle or a product over 0.1 eV lower in 8 of 28 repeated cases (by up to 1.19 eV), and to another sort of outcome in 3. On bare oxides alone, it found a lower one in 4 of 7. "], "members": [{"member": "Si", "note": "F* + SiCl₄ → Cl* + SiFCl₃. Its own record lists a doubt.", "r²SCAN+rVV10": -0.77, "HSE06-D3(BJ)": -0.81, "rev-vdW-DF2": -0.73, "RPBE": -0.54}, {"member": "Ti", "note": "F* + TiCl₄ → Cl* + TiFCl₃. The gap all but closes on the way. Its own record lists a doubt.", "r²SCAN+rVV10": -0.44, "HSE06-D3(BJ)": -0.52, "rev-vdW-DF2": -0.46, "RPBE": -0.33}], "agreement": {"margin": 0.03, "all methods but RPBE": {"on_each_member's_sign": {"agree": 2, "disagree": 0}, "on_each_pair's_order": {"agree": 1, "disagree": 0}}, "all methods": {"on_each_member's_sign": {"agree": 2, "disagree": 0}, "on_each_pair's_order": {"agree": 1, "disagree": 0}}, "HSE06-D3(BJ) against r²SCAN+rVV10": {"on_each_member's_sign": {"agree": 2, "disagree": 0}, "on_each_pair's_order": {"agree": 1, "disagree": 0}, "mean_difference": -0.06, "mean_absolute_difference_as_percent_of_the_mean_size": 9.9, "mean_absolute_difference_in_changes_between_members_as_percent_of_their_mean_size": 12.1}, "rev-vdW-DF2 against r²SCAN+rVV10": {"on_each_member's_sign": {"agree": 2, "disagree": 0}, "on_each_pair's_order": {"agree": 1, "disagree": 0}, "mean_difference": 0.01, "mean_absolute_difference_as_percent_of_the_mean_size": 5.0, "mean_absolute_difference_in_changes_between_members_as_percent_of_their_mean_size": 18.2}, "RPBE against r²SCAN+rVV10": {"on_each_member's_sign": {"agree": 2, "disagree": 0}, "on_each_pair's_order": {"agree": 1, "disagree": 0}, "mean_difference": 0.17, "mean_absolute_difference_as_percent_of_the_mean_size": 28.1, "mean_absolute_difference_in_changes_between_members_as_percent_of_their_mean_size": 36.4}}}]}